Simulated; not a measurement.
{"formula": "CrTiMoO6", "space_group": "P4_2nm", "property": "orbital make-up of the electronic states", "method": {"name": "r²SCAN+U (U = 1 eV on Cr, 1.4 eV on Ti and 2.7 eV on Mo), with Löwdin's projections of the states", "program": "our DFT code", "known_error": "In our tests on eleven compounds of Cr to Ni, VASP's U, which acts on other orbitals than our DFT code's, gave the d states 1 to 9 points more of the valence edge, in one made the lowest empty state another band's, and moved the d states' centre up by up to 0.4 eV and the anion's p down by up to 0.6 in the five where those were compared, while another choice of orbitals often changes a share by 10 to 60% of itself."}, "notes": ["Our DFT code projects the states on free atoms' orbitals, made orthogonal by Löwdin's method, and our own script averages over energy, so counts and shares are approximate.", "A shell's centre is the mean energy of the middle 80% of its filled states, over all its element's atoms, and its marks are the means around their 10% and 90% points. Its count includes its share of the bonds, so a formally empty shell has one too.", "What a shell has below the lowest energy that is counted, as in the 2s bands of N, O and F, is left out, so its count can be short.", "Energies are from the valence-band top, and states are counted down to −12 eV. A shell may have gaps between its marks, so its centre is a mean and needn't be a level. Weight in a distant band can pull a mark far out, and the centre too.", "The U lowers the filled states of the shell that it acts on and raises the empty ones, so these figures depend on its size.", "The shares of the highest filled and the lowest empty state are means over any states that are degenerate with them. Those within 0.3 eV can differ, since a flatter band nearby can outweigh that state.", "The rest of the states lies in shells that aren't named, such as most elements' outer s, or in no orbital, as between the atoms. Most metals' empty p shells aren't projected on, so their neighbours' counts and shares take in part of that weight.", "The remaining notes are on the crystal's structure and ground state.", "The gap in r²SCAN+U may be too narrow, but a U on Mo or W can also open a gap in a crystal that is really a metal.", "r²SCAN+U can choose the wrong magnetic order, or give one to a crystal that really has none."], "caution": "The crystal's structure or ground state is in some doubt; see the notes after the results.", "values": {"filled_shells": {"Cr 3d": {"electrons_per_atom": 4.0, "centre_eV": -2.4, "lower_mark_eV": -5.6, "upper_mark_eV": -0.4}, "Ti 3d": {"electrons_per_atom": 1.8, "centre_eV": -4.31, "lower_mark_eV": -6.1, "upper_mark_eV": -1.9}, "Mo 4d": {"electrons_per_atom": 3.5, "centre_eV": -4.41, "lower_mark_eV": -6.6, "upper_mark_eV": -0.5}, "O 2p": {"electrons_per_atom": 4.9, "centre_eV": -3.65, "lower_mark_eV": -5.9, "upper_mark_eV": -1.5}}, "shares_within_0.3_eV_of_the_valence_band_top_percent": {"O 2p": 43, "Cr 3d": 29, "Mo 4d": 23, "Ti 3d": 2, "the rest": 3}, "shares_within_0.3_eV_of_the_conduction_band_bottom_percent": {"Mo 4d": 51, "Ti 3d": 22, "O 2p": 17, "Cr 3d": 6, "the rest": 3}, "shares_of_the_highest_filled_state_percent": {"O 2p": 49, "Cr 3d": 47, "Mo 4d": 2, "Ti 3d": 1, "the rest": 1}, "shares_of_the_lowest_empty_state_percent": {"Mo 4d": 50, "Ti 3d": 30, "O 2p": 11, "Cr 3d": 7, "the rest": 2}, "other_spins_edge_below_the_valence_band_top_eV": 0.78, "other_spins_edge_above_the_conduction_band_bottom_eV": 0.73, "top_and_bottom_have_opposite_spins": false}, "structure": {"cell": {"a": 4.568, "c": 9.087}, "sites": [["Cr", "2a", 0, 0, 0], ["Ti", "2a", 0, 0, 0.3379], ["Mo", "2a", 0, 0, 0.667], ["O", "4c", 0.1961, 0.1961, 0.4954], ["O", "4c", 0.1963, 0.1963, 0.8331], ["O", "4c", 0.2014, 0.2014, 0.1662]], "relaxed_in": "r²SCAN+U (U = 1 eV on Cr, 1.4 eV on Ti and 2.7 eV on Mo)", "starting_structure": "a calculated one from the Alexandria database"}, "ground_state": {"method": "r²SCAN+U", "program": "our DFT code", "energy_above_hull_meV_per_atom": 10, "magnetic_order": "ferromagnetic"}, "notes_on_the_results": {"notes": ["The remaining notes are on the crystal's structure and ground state.", "The electrons with a U may settle in several states, and this is the lowest that a search found in this cell."]}, "run_times": {"this_property": ["Our DFT code, r²SCAN+U single point with density of states (18 atoms, 108 k-points, 864-point k-mesh for the density of states, spin-polarised): 60 s on 16 vCPUs (AMD EPYC)."]}}